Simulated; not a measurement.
{"formula": "BaS3O9", "space_group": "P2_1", "property": "effective masses", "method": {"name": "r²SCAN without spin–orbit coupling or phonons, as the bare bands' conductivity masses, averaged over each edge's carriers at 300 K", "program": "The DFT code and BoltzTraP2 26.3.1"}, "notes": ["A carrier's mass is the harmonic mean over directions.", "The distance to the next band is the least at one k-point, among the states within 0.1 eV of the edge.", "A density-of-states mass gives the effective density of states at 300 K, and can lie under the conductivity mass where a band isn't parabolic.", "Values are capped at 50 mₑ. A heavier mass is only rough, and the interpolation's noise can make it far too light.", "Coordinates of k are in the reciprocal axes of the conventional cell.", "The remaining notes are on the crystal's structure and ground state.", "The gap in r²SCAN is typically 20 to 30% too narrow, by our tests."], "caution": "Some of these results are doubtful; see the notes after them.", "structure": {"cell": {"a": 8.088, "b": 7.867, "c": 7.592, "beta": 121.82}, "sites": [["Ba", "2a", 0.2745, 0, 0.3227], ["S", "2a", 0.1066, 0.136, 0.7299], ["S", "2a", 0.2145, 0.5145, 0.2502], ["S", "2a", 0.3748, 0.5221, 0.8743], ["O", "2a", 0.0718, 0.4971, 0.3401], ["O", "2a", 0.0903, 0.5546, 0.0325], ["O", "2a", 0.0181, 0.3013, 0.7036], ["O", "2a", 0.3081, 0.6905, 0.795], ["O", "2a", 0.166, 0.0966, 0.5864], ["O", "2a", 0.2503, 0.0945, 0.944], ["O", "2a", 0.3083, 0.3498, 0.2993], ["O", "2a", 0.3533, 0.6497, 0.3688], ["O", "2a", 0.4278, 0.4149, 0.7565]], "relaxed_in": "r²SCAN", "starting_structure": "a calculated one from the Alexandria database"}, "values": {"electron_mass_mₑ": 16, "electron_masses_by_direction_mₑ": {"along b": 8.8, "along [101]": 13, "at 4° from [10−1]": "over 50"}, "electron_density_of_states_mass_mₑ": 11, "effective_density_of_conduction_states_at_300_K_per_cm3": 9.3e+20, "conduction_bottom_at": "Γ", "distance_to_the_next_conduction_band_eV": 0.0, "hole_mass_mₑ": 44, "hole_masses_by_direction_mₑ": {"at 4° from [101]": 31, "along b": 33, "along [10−1]": "over 50"}, "hole_density_of_states_mass_mₑ": 21, "effective_density_of_valence_states_at_300_K_per_cm3": 2.4e+21, "valence_top_at": "zone-boundary point k = (0.5, 0, 0)", "distance_to_the_next_valence_band_eV": 0.0}, "ground_state": {"method": "r²SCAN", "program": "dft", "energy_above_hull_meV_per_atom": 3, "magnetic_order": "none"}, "notes_on_the_results": {"notes": ["Electrons, whose edge lies at Γ: 8.80 mₑ along b, 13.4 along [101] and 320 at 4° from [10−1], with a harmonic mean of 15.7. Their density-of-states mass, with all bands and valleys, is 11.1 mₑ. At the edge's own wavevector, the next band lies 0.17 eV higher. Among the states within 0.1 eV of the edge, that vertical distance falls to zero.", "Holes, whose edge lies at the zone-boundary point k = (0.5, 0, 0): 31.0 mₑ at 4° from [101], 32.6 along b and 170 along [10−1], with a harmonic mean of 43.6. Their density-of-states mass, with all bands and valleys, is 20.8 mₑ. At the edge's own wavevector, the next band lies 0.07 eV lower. Among the states within 0.1 eV of the edge, that vertical distance falls to zero.", "The remaining notes are on the crystal's structure and ground state.", "The crystal's relaxation moved far from the starting structure."], "on_the_method": {"known_error": "We have no test on bands as narrow as its electrons' and holes', whose masses depend strongly on the functional, and whose real carriers often hop as small polarons."}}, "run_times": {"this_property": ["r²SCAN single point with band energies, 5 runs (26 atoms, 3×3×3 k-mesh): from 13 s (bands at 14 k-points) to 81 s (bands at 320 k-points) on 16 vCPUs (AMD EPYC), summing to 3.6 min.", "r²SCAN single point with band energies (26 atoms, 3×3×3 k-mesh, bands at 1 k-point): 20 s on 4 vCPUs (AMD EPYC).", "BoltzTraP2, band interpolation and Boltzmann transport (26 atoms, 7 bands, 179 irreducible k-points): 6 s on 4 vCPUs (AMD EPYC).", "Together these used 59 vCPU-minutes."]}}